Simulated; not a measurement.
{"formula": "Mg5Ge2Bi2", "space_group": "Cmce", "property": "plasma frequency and Fermi velocity", "method": {"name": "r²SCAN", "program": "The DFT code and BoltzTraP2 26.3.1", "known_error": "In our tests on 28 metals, its plasma frequencies missed the measured ones by 13% in the median and were mostly too high, most of all in the magnets Fe and FeSn, at 1.7 and 2.6 times the measured."}, "notes": ["BoltzTraP2 interpolated the bands from 650 irreducible k-points. The sums over the Fermi surface are at 300 K, without spin–orbit coupling. The plasma frequency is Drude's, unscreened. All electrons are taken to have one mean free path λ, which isn't calculated. Correlations that make electrons heavier are left out."], "structure": {"cell": {"a": 15.776, "b": 6.768, "c": 7.695}, "sites": [["Mg", "4a", 0, 0, 0], ["Mg", "16g", 0.1226, 0.16, 0.3168], ["Ge", "8f", 0, 0.1299, 0.6241], ["Bi", "8d", 0.2205, 0, 0]], "relaxed_in": "r²SCAN", "starting_structure": "a calculated one from the Alexandria database"}, "values": {"plasma_frequency_eV": 3.11, "rms_fermi_velocity_1e5_m_per_s": 5.73, "resistivity_times_mean_free_path_1e-16_ohm_m2": 31.8, "lowest_plasma_frequency_eV": 1.92, "highest_plasma_frequency_eV": 3.71, "resistivity_times_mean_free_path_along_best_axis_1e-16_ohm_m2": 21.7, "resistivity_times_mean_free_path_along_worst_axis_1e-16_ohm_m2": 72.6}, "ground_state": {"method": "r²SCAN", "program": "dft", "energy_above_hull_meV_per_atom": 104, "magnetic_order": "none"}, "notes_on_the_results": {"notes": ["The plasma frequency is 3.71 eV along b, 3.39 along c and 1.92 along a, with a root mean square of 3.11. On their own k-mesh, these sums have 0.26 states per eV and atom at the Fermi level.", "The resistivity times λ is 21.7 × 10⁻¹⁶ Ω m² along b, 29.0 along c and 72.6 along a, with a harmonic mean of 31.8."]}, "run_times": {"this_property": ["r²SCAN single point with band energies, 7 runs (18 atoms, 120 k-points): from 18 s (bands at 42 k-points) to 74 s (bands at 650 k-points) on 16 vCPUs (Intel Xeon), summing to 4.2 min.", "BoltzTraP2, band interpolation and Boltzmann transport, 4 runs (18 atoms, 6 bands): from 3 s (115 irreducible k-points) to 5 s (650 irreducible k-points) on 4 vCPUs (Intel Xeon), summing to 17 s.", "Together these used 69 vCPU-minutes."]}}